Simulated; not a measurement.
{"formula": "Ni3Pt", "space_group": "C2/m", "property": "magnetocrystalline anisotropy and orbital moments", "method": {"name": "r²SCAN with spin–orbit coupling, in the projected form, by second variation, summed by tetrahedra, without the spins' canting", "program": "dft", "known_error": "On 20 ferromagnetic metals in our tests, given their measured structures and orders, it had the measured easy direction for 16 and the anisotropy constant within a factor of two for 10, but another order can reverse its sign. r²SCAN has no unique form for spins that can tilt. On 60 random magnets with small cells, in the DFT code but with smearing, older PAW data and coarser k-meshes, the spin–orbit part in its multicollinear form, which we trust less, differed from the projected form's by a median of 21%, and had the other sign for 6."}, "notes": ["The anisotropy field is 2K/M, the magnetic hardness is √(K/μ₀M²), and the bound on the energy product is for a coercivity as large as that field.", "With so heavy an element, second variation can be a third off a self-consistent result.", "The anisotropy is for 0 K, and includes the dipolar energy. We haven't tested the orbital moments against measurements.", "An element's sites are numbered as they come in the structure.", "The remaining notes are on the crystal's structure and ground state.", "r²SCAN can give a metal moments that are too large, or that the real one lacks, and can choose the wrong order."], "structure": {"cell": {"a": 8.464, "b": 2.628, "c": 4.399, "beta": 100.93}, "sites": [["Ni", "2a", 0, 0, 0], ["Ni", "4i", 0.2524, 0, 0.7619], ["Pt", "2d", 0, 0.5, 0.5]], "relaxed_in": "r²SCAN", "starting_structure": "a calculated one from the Alexandria database"}, "values": {"anisotropy_constant_MJ_per_m3": 2.51, "anisotropy_energy_meV_per_magnetic_atom": 0.25, "easy_axis": "[1 0 −0.90]", "hard_axis": "b", "direction_is_clear_of_the_k_point_error": true, "anisotropy_field_T": 9.8, "magnetic_hardness_parameter": 2.76, "bound_on_the_energy_product_kJ_per_m3": 82, "spin_magnetisation_T": 0.64, "orbital_moments_μB": {"spins along [1 0 −0.90]": {"Ni1": 0.027, "Ni2": 0.047, "Pt": 0.067}, "spins along [0.31 0 1]": {"Ni1": 0.041, "Ni2": 0.045, "Pt": 0.07}}}, "measured": ["Measured on Ni0.75Pt0.25 (alloy): saturation moment per atom 0.44 μB."], "ground_state": {"method": "r²SCAN", "program": "dft", "energy_above_hull_meV_per_atom": 24, "magnetic_order": "ferromagnetic"}, "notes_on_the_results": {"notes": ["Spin–orbit coupling is added to the collinear state by second variation. In r²SCAN the spin moments within atomic spheres are Ni1 0.74, Ni2 0.93, Pt 0.29 μB.", "The easiest direction is [1 0 −0.90]. Spins along [0.31 0 1] cost 0.251 meV per magnetic atom more, and along b, the hardest, 0.457. The barrier between the first two is K = 2.51 MJ/m³, to within about 0.26 from the k-points and how they are summed.", "In meV per magnetic atom, the energy along [0.31 0 1] less that along [1 0 −0.90] is made of +0.229 from spin–orbit coupling in second variation with smearing, +0.022 from removing the smearing and +0.000 from the dipolar fields between the atoms (without a sample's shape). Half the change in each element's spin–orbit energy is Ni −0.026, Pt +0.271. That splits what two elements cause together equally between them, and would add up to the first part if second order were exact.", "Orbital moments are means over a site's atoms, projected on orthogonalised (Löwdin) atomic orbitals, in second variation, and positive where parallel to the atom's spin.", "The dipolar part is summed over the spin density of the run without spin–orbit coupling. It leaves out each atom's field on itself, taking an atom to be all the points that lie nearest to it.", "In its projected form, r²SCAN sees the spin density only along the direction that is being tested, so a tilt of the spins away from that direction has no exchange field. Symmetry lets the spins cant when they lie along some of these directions. The projected form leaves out the energy of that canting, which can exceed the whole anisotropy, and reverse its sign.", "The finest k-mesh has 26,244 points. The directions' energies are summed on it by tetrahedra, which have no smearing but converge more slowly with the k-mesh. The density, the spin and orbital moments and the elements' shares have a Gaussian smearing of 0.1 eV. The PAW data and the cutoff, of 627 eV, are the defaults of the DFT code.", "The remaining notes are on the crystal's structure and ground state.", "The crystal lies 24 meV per atom above another structure of this formula, one from the Materials Project in space group Pm-3m."]}, "run_times": {"this_property": ["r²SCAN single point (4 atoms, 972 k-points, spin-polarised): 76 s on 4 vCPUs (Intel Xeon).", "NumPy and SciPy, dipolar sum over the spin density: 3 s on 4 vCPUs (Intel Xeon).", "r²SCAN single point with force-theorem magnetic anisotropy, continued from the converged state, 2 runs (4 atoms, 972 k-points, spin-polarised): 11 min (7,776-point k-mesh for the non-self-consistent bands) and 22 min (26,244-point k-mesh for the non-self-consistent bands) on 4 vCPUs (Intel Xeon).", "Together these used 2.2 vCPU-hours."]}}